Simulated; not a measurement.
{"formula": "Sr2TeF2", "space_group": "I4/mmm", "property": "point defect", "of": {"defect": "interstitial F"}, "method": {"name": "r²SCAN supercell at one k-point, searched from several starting structures in PBEsol, relaxed in VASP, given its energies by single points in our DFT code, corrected for its size, and set against HSE06's band edges", "program": "VASP 6.6.1 for the supercells' structures, with our DFT code for their energies, our DFT code for the band edges and the permittivity, and pydefect 0.10.1 for the correction", "known_error": "This sort of defect wasn't checked systematically, but donors' levels deeper than 0.1 eV were 0.4 eV from measured ones on average, and anion vacancies' 0.6 eV, and localised holes were up to 0.8 eV too deep; formation energies were 0.5 eV off for Schottky and Frenkel pairs, nearly all in halides, and a like calculation of neutral oxygen vacancies was 0.8 eV off. All those tests but the oxygen vacancies' had VASP's energies for the supercells, and not our DFT code's. The cells weren't relaxed again in our DFT code, which would usually change the energies only slightly. A capture's relaxation and emission peak are more sensitive to that."}, "notes": ["Charges from +1 to −1 were calculated, in a supercell of 60 atoms whose images lie 11.8 Å apart. There, at one mean-value k-point, away from Γ, VASP relaxed nine defect structures with PBEsol, and then, with r²SCAN, the best at each charge that the defect held. A relaxation stops, often at its first step in the second functional, once it is predicted to gain under 4 meV more in the first or 8 meV in the second, and that gain is counted. One that runs out of steps may have up to 50 meV left. The size correction (after Kumagai and Oba) uses a static permittivity of 10.7 to 11.8 by axis.", "The remaining notes are on the crystal's structure and ground state.", "The gap in r²SCAN is typically 20 to 30% too narrow, by our tests."], "caution": "Some of these results are doubtful; see the notes after them.", "values": {"host_band_gap_eV": 3.12, "stable_charges": [1, 0, -1], "transition_levels": [{"charges": "+1/0", "above_valence_band_eV": null, "below_conduction_band_eV": null}, {"charges": "0/-1", "above_valence_band_eV": 0.74, "below_conduction_band_eV": 2.38, "kind": "hole localised at the defect"}], "formation_energy_with_fermi_level_at_valence_band_top_eV": {"+1": 1.3, "0": 1.48, "-1": 2.22}, "formation_energy_with_fermi_level_in_mid_gap_eV": 0.66, "growth_for_these_energies": {"favours_the_defect": "most", "chemical_potentials_from_elements_at_0_K_eV": {"F": -4.32}, "in_equilibrium_with": ["the phases into which the crystal would decompose, in its place", "elemental Te", "solid SrF₂ from the Materials Project", "solid SrTe from the Materials Project"]}, "opposite_growth": {"chemical_potentials_from_elements_at_0_K_eV": {"F": -6.36}, "in_equilibrium_with": ["the phases into which the crystal would decompose, in its place", "elemental Sr", "solid SrF₂ from the Materials Project"], "adds_to_formation_energy_eV": 2.04}, "unpaired_electrons": {"+1": 0, "0": 1, "-1": 0}, "capture_of_a_carrier": {"charge_before": 0, "captures": "electron", "zero_phonon_line_eV": 2.38, "relaxation_energy_eV": 0.97, "mean_phonon_energy_meV": 34, "huang_rhys_factor": 28.1, "classical_barrier_to_nonradiative_capture_eV": 0.52, "emission_peak_if_radiative_eV": 1.41, "emission_width_at_300_K_eV": 0.56}}, "structure": {"cell": {"a": 4.161, "c": 13.18}, "sites": [["Sr", "4e", 0, 0, 0.3534], ["Te", "2a", 0, 0, 0], ["F", "4d", 0, 0.5, 0.25]], "relaxed_in": "r²SCAN", "starting_structure": "a calculated one, made by putting other elements into a structure from the Materials Project or the Crystallography Open Database and relaxing it with the learned potential PET-OMat"}, "ground_state": {"method": "r²SCAN", "program": "our DFT code", "energy_above_hull_meV_per_atom": 16, "magnetic_order": "none"}, "notes_on_the_results": {"notes": ["Aligned by the mean electrostatic potential, HSE06's valence-band top lies 0.26 eV below r²SCAN's, and its conduction-band bottom 0.06 eV above r²SCAN's, whose gap is 2.81 eV with the supercell's settings. These values leave out spin–orbit coupling, which narrows the ground state's gap by 0.04 eV. Unless it is said below, a deep level stays put while those edges move, so its depth changes by that edge's shift.", "The formation energies and levels are from single points in our DFT code with r²SCAN, at the same k-point, on the structures that VASP relaxed: the perfect cell's and the defect's at charges of +1, 0 and −1, and also as the trapped hole distorts it. The elements' energies are our DFT code's too, as the chemical potentials are. The structures, the spins, the orbitals that decide which states count and the relaxation that follows a capture are VASP's. So are r²SCAN's own gap and band edges above.", "The level (+1/0) isn't settled, since if the localised hole comes out too deep, it comes out too near the valence band. The crossing (+1/−1) doesn't depend on that, and lies 0.46 eV above the valence-band top. At the level (0/−1) the hole is localised on a single Te (one with 9 Sr neighbours). Its energy is taken from the orbital that it empties, in the distorted cell with that orbital filled, since r²SCAN would spread it out, and moves with the valence-band top from r²SCAN to HSE06.", "At a charge of −1, it has 5 Sr at 2.39 to 2.82 Å, 4 F at 2.51 to 2.54 Å and 1 Te at 2.89 Å. At a charge of +1, it has 1 Te at 2.41 Å, 2 Sr at 2.53 to 2.55 Å and 1 F at 2.89 Å, and one Te atom has moved 1.1 Å away from it. At a charge of 0 the defect has the localised hole. 63% of its orbital is on one Te, with 19% on one F nearby. The Te's 9 bonds to Sr, of 3.21 to 4.01 Å, change by between −0.01 and +0.13 Å. Farther out, one F at 2.89 Å moves most, by 0.50 Å.", "These energies put the crystal 16 meV per atom above its competing phases of other formulas, which is within the functional's error, so it is taken as level with them, which narrows the chemical potentials' range or fixes them. From its element at 0 K, whatever else that would form, it costs 4.32 eV less.", "At a charge of 0 the defect can capture an electron from the conduction-band bottom, which frees 2.38 eV. The atoms then move, by 4.3 amu^½ Å in mass-weighted distance, and give 0.97 eV to phonons, so the emission peaks at 1.41 eV. Of that relaxation, 0.31 eV is the correction for the cell's size, mostly for the ions' polarisation beyond it. The motion and its forces are only those within the cell. By the forces that set off that motion, the phonons' mean energy is 34 meV, and so the Huang–Rhys factor is 28. That makes the band 0.43 eV wide at half its height in the cold, and 0.56 eV at 300 K. The two states' parabolas cross 0.52 eV up, which is the classical barrier to capture without light. Any error in HSE06's gap passes into these energies. Stiff modes rule the phonons' mean energy, so the Huang–Rhys factor is a lower bound. In our tests in GaN, this method's emission peaks were 0.15 to 0.9 eV too low.", "These numbers aren't settled, and are only for information. Counted from the valence-band top, the runs put the level (+1/0) at 0.18 eV.", "F₂ is taken as no richer than at 1000 K and 1 bar, and all else is at 0 K. With the Fermi level less than 0.90 eV below the conduction-band bottom its energy is below zero, so it would form until it had pushed the Fermi level back.", "The charge 0 is stable by only 0.28 eV, which is within this method's error, so it may not be stable at all. Only its likeliest places were calculated, so a lower one may have been missed. Only the nearest neighbours are listed, so longer bonds may be left out. HSE06 often makes so wide a gap too narrow, by a few tenths of an eV or, in the widest, by over 2 eV, so levels may lie further from one edge or both than is given, and one just inside the true gap may be missed. The edges' error also passes into the formation energies of charged states, and of those with a shallow or localised carrier."]}, "run_times": {"this_property": ["Our DFT code, r²SCAN single point (5 atoms, 72 k-points): 5 s on 4 vCPUs (Intel Xeon).", "Our DFT code, HSE06 single point (5 atoms, 72 k-points): 7 s on 16 vCPUs (AMD EPYC).", "Our DFT code, r²SCAN single point with band energies (5 atoms, 147 k-points, bands at 4 k-points): 6 s on 4 vCPUs (Intel Xeon).", "Our DFT code, r²SCAN DFPT Γ-point phonons, permittivity and Born charges with their ground state (5 atoms, 72 k-points, 243-point k-mesh for the density and further k-points of its own for the field's response): 68 s on 4 vCPUs (Intel Xeon).", "pydefect, finite-size charge corrections, 16 runs: 2 to 4 s each on 4 vCPUs (AMD EPYC), summing to 38 s.", "Our DFT code, r²SCAN single point, 5 runs (1 k-point): from 29 s (60 atoms) to 65 s (61 atoms, spin-polarised) on 4 vCPUs (Intel Xeon), summing to 3.5 min.", "Our DFT code, r²SCAN single point with band energies (5 atoms, 147 k-points, bands at 22 k-points): 6 s on 4 vCPUs (Intel Xeon).", "Its runs, timed or not, include those on the perfect crystal, and any on an element, but not those behind its hull of competing phases."]}}